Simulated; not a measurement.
{"material": "amorphous SiO₂/largely crystalline HfO₂ with an oxide layer of 50% Pa and 50% Ti, at 3.6×10¹⁴ cations/cm²", "family": "thinner and thicker dipole layers between amorphous silica and largely crystalline hafnia", "design": {"dopant": "Pa", "codopant": "Ti", "share": 50, "cations": 4}, "added_cations_1e14_per_cm2": {"Pa": 1.81, "Ti": 1.81}, "method": "Learned potentials made this structure. NEP89 quenched the two films, and PET-MAD relaxed them, and then, with every mass set to 25 u, melted the middle of the stack at 5000 K, held it at 3200 K for 4.5 ps, cooled it to 1400 K in 9 ps and then to 100 K, and relaxed it. r²SCAN at 500 eV (PAW, Γ point, dipole correction) then relaxed it for up to 12 steps, towards 0.12 eV/Å. Atoms tagged 0 stayed where the potentials put them, and those tagged 2 moved as one body. The undoped stacks' and crystalline oxides' values were calculated beforehand in the DFT code, with the same PAW files. A threshold shift is the vacuum step of a blank, which is the same stack with a layer of HfO₂, less this stack's. The blank's layer has as many cations as this one. What HSE06 adds to the blank is taken from a blank with eight. No cell was tested for whether bonds still join the silica to the hafnia.", "check_against_measurements": "At this dose the method failed its check. With La, Al and Y, mean shifts from the blank were 0.165 V off, where predicting no shift gives 0.166, though the three came out in the measured order. From the stack with no layer, which wasn't the check's zero, they were 0.05 V off. The measured values were interpolated or scaled from other doses, and the other elements and quantities are unchecked at this one. No measured shift was compared for Pa. Measured with Ti alone, in other stacks: about +0.25 V for 1 nm of its oxide (Maeng et al., Applied Physics Letters 96, 082905, 2010).", "limits": "There is no silicon channel, gate metal or fixed charge, and the layer was put at the interface by hand. The potentials have no explicit long-range electrostatics. PET-MAD's energies favour large dipoles more than r²SCAN's do, so it probably exaggerates differences between layers. The slab's free faces can set its gap. The melt's height is fixed by an assumed volume for each oxide, which the added thickness mostly repeats.", "note": "This is one small glass. Its step scatters from glass to glass by 0.6 to 1.2 V, depending on the layer, so only the mean of many is a prediction. A state's shares are as the DFT code divides it among the atoms, and another division would give other shares.", "zero_of_the_shifts": "The blank only adds HfO₂ to HfO₂, which should shift nothing, yet its vacuum step lies 0.21 ± 0.05 V from that of the stack with no layer, for an unknown cause. So the zero of these shifts is unsure by about that much, and those from the blank were mostly more negative than the measured ones. This layer's mean shift is negative from the blank and positive from the stack with no layer, so the calculation doesn't show which way it moves a threshold.", "threshold_shift_of_all_cells_V": {"mean": -0.113, "standard_error": 0.058, "cells": 128, "mean_from_the_stack_with_no_layer": 0.1}, "r2SCAN": {"vacuum_step_hafnia_less_silica_eV": -0.621, "slab_gap_eV": 2.912, "highest_filled_state_shares": {"O": 0.95, "Si": 0.0, "Hf": 0.05, "Ti": 0.0, "Pa": 0.0}, "lowest_empty_state_shares": {"O": 0.1, "Si": 0.0, "Hf": 0.01, "Ti": 0.01, "Pa": 0.87}, "threshold_shift_V": -0.76, "largest_force_left_eV_per_angstrom": 0.061, "dopants": {"Pa": {"effective_coordination_number": 5.53, "oxygen_bond_angstrom": 2.212, "share_of_its_oxygens_on_Si": 0.08, "share_of_its_oxygens_on_Hf": 0.92}, "Ti": {"effective_coordination_number": 4.56, "oxygen_bond_angstrom": 1.895, "share_of_its_oxygens_on_Si": 0.1, "share_of_its_oxygens_on_Hf": 0.9}}, "Si_O_Si_bridges": 45, "oxygens_on_one_Si": 6, "O_O_bonds": 0}, "structure_from_the_learned_potentials": {"cell_angstrom": [10.5, 10.5, 28.0], "elements": "O O Si O O O O O O O Si O O O Si Si O O Si Si O O Si Si O O Si O Si Si O Si Si Si Si Si O Si Si O Si O Si O O O O O Si O O O O O O Si O O O O O O O Si O O Si O O O O O Hf O O Hf O O O O O Hf Hf Hf O Hf O O O O Hf O O O Hf O O Hf Hf O O O O O O O Hf O O O Hf Hf Hf O O O O O O O O Hf O O O Hf Hf Hf O Hf O Hf O O Hf O O O O Hf Hf Hf O O O O O O O Ti O Ti O Pa O O Pa", "tags": "0101110100101101000010010111110001110000000001010000111101111101111110002112122122111122222122111122112112122111211221212211211212222112112212211111111111111", "positions_angstrom": [[8.918, 8.432, 8.342], [1.73, 0.535, 13.682], [9.775, 1.052, 7.108], [8.152, 10.203, 10.082], [10.01, 8.187, 10.643], [5.839, 0.467, 10.965], [4.837, 8.443, 7.94], [1.406, 8.724, 12.395], [6.283, 1.078, 8.555], [0.777, 1.049, 6.52], [6.496, 7.868, 11.964], [5.702, 6.305, 5.511], [0.606, 0.282, 11.148], [4.861, 6.566, 9.916], [7.134, 6.383, 6.383], [3.327, 0.838, 13.53], [3.78, 4.45, 5.256], [2.109, 9.531, 5.396], [1.842, 8.138, 6.237], [5.511, 2.351, 7.91], [7.226, 7.957, 13.381], [2.535, 3.349, 7.21], [4.111, 5.93, 5.907], [7.87, 3.852, 10.334], [6.579, 3.515, 7.687], [10.483, 10.235, 17.103], [0.436, 1.39, 9.984], [3.772, 4.9, 11.605], [0.592, 7.534, 11.667], [8.651, 8.664, 9.914], [4.159, 5.885, 7.531], [8.142, 3.76, 7.409], [2.794, 3.078, 8.779], [0.739, 10.196, 12.68], [2.209, 5.038, 11.067], [10.143, 3.649, 12.018], [8.94, 2.442, 6.808], [2.239, 0.499, 6.094], [9.228, 8.556, 6.751], [8.087, 7.658, 5.982], [5.133, 6.892, 8.374], [8.111, 5.044, 6.384], [3.501, 2.99, 5.945], [4.367, 2.756, 8.978], [4.866, 2.257, 6.435], [1.139, 4.32, 12.056], [2.849, 6.98, 5.588], [6.353, 4.467, 10.481], [3.508, 9.333, 8.269], [3.264, 0.193, 7.375], [6.653, 6.576, 7.926], [2.259, 8.384, 7.806], [7.412, 7.845, 10.626], [10.286, 6.696, 12.798], [8.789, 1.13, 15.741], [4.526, 10.066, 11.129], [0.204, 7.961, 6.294], [2.291, 4.383, 9.593], [7.642, 2.259, 10.499], [5.909, 6.295, 12.241], [5.124, 8.715, 11.809], [10.281, 2.601, 10.802], [8.663, 4.085, 8.92], [7.037, 0.865, 9.993], [3.653, 9.705, 9.814], [8.82, 4.495, 11.49], [5.191, 5.434, 11.027], [1.864, 1.851, 9.339], [0.202, 7.95, 15.45], [9.102, 10.183, 6.499], [2.8, 1.732, 5.163], [9.939, 0.973, 8.728], [10.342, 8.023, 22.41], [5.069, 5.322, 19.136], [5.192, 10.456, 19.196], [6.841, 2.775, 22.413], [1.679, 4.89, 19.185], [1.594, 4.068, 22.785], [3.342, 1.3, 21.023], [4.731, 5.526, 15.042], [10.34, 9.274, 20.827], [3.342, 2.774, 22.411], [3.198, 9.505, 18.715], [9.285, 1.378, 17.768], [3.4, 7.893, 16.033], [6.576, 6.178, 14.321], [8.592, 1.629, 22.837], [3.342, 6.55, 21.025], [6.843, 6.55, 21.025], [8.59, 9.318, 22.785], [8.592, 5.437, 21.312], [9.323, 3.674, 16.749], [10.343, 6.552, 21.021], [1.591, 1.627, 22.835], [10.318, 4.423, 18.559], [6.349, 10.244, 16.886], [3.533, 0.476, 11.968], [9.468, 9.681, 15.487], [3.342, 8.024, 22.412], [5.091, 1.628, 22.836], [1.734, 0.074, 19.255], [8.481, 5.644, 14.849], [10.341, 1.301, 21.024], [4.327, 10.335, 14.321], [0.181, 2.48, 18.492], [5.092, 6.878, 22.837], [4.702, 3.5, 15.099], [6.841, 9.273, 20.828], [10.341, 4.025, 20.83], [8.398, 8.713, 16.909], [6.77, 4.053, 18.732], [6.872, 9.133, 18.567], [6.843, 8.023, 22.412], [5.204, 7.97, 18.075], [1.812, 8.082, 18.245], [5.088, 4.068, 22.785], [8.588, 4.07, 22.787], [3.331, 5.605, 17.276], [6.842, 1.3, 21.025], [6.034, 7.532, 15.712], [8.594, 6.877, 22.837], [5.092, 0.187, 21.312], [0.022, 6.341, 17.662], [8.513, 4.982, 19.212], [3.341, 4.024, 20.827], [3.511, 4.081, 18.671], [5.303, 1.434, 17.552], [1.59, 0.188, 21.31], [3.768, 0.045, 17.064], [5.091, 5.438, 21.312], [5.091, 9.318, 22.785], [8.59, 0.189, 21.312], [6.841, 4.023, 20.829], [8.57, 10.472, 19.094], [1.826, 6.796, 16.587], [1.59, 9.318, 22.783], [6.113, 2.278, 15.793], [6.385, 5.046, 16.962], [3.342, 9.272, 20.828], [10.342, 2.774, 22.413], [4.848, 9.252, 15.845], [1.591, 5.438, 21.312], [1.59, 6.877, 22.837], [1.073, 5.509, 15.178], [5.085, 2.771, 19.057], [8.324, 7.789, 19.235], [6.54, 4.047, 13.986], [3.844, 2.972, 16.893], [9.872, 10.02, 13.517], [10.185, 6.393, 14.57], [1.688, 6.57, 10.937], [5.055, 6.382, 16.971], [3.668, 2.378, 13.871], [10.07, 8.408, 18.522], [9.704, 3.154, 13.495], [7.403, 2.256, 18.076], [8.214, 3.226, 15.095]]}, "structure_after_r2SCAN": {"cell_angstrom": [10.5, 10.5, 28.0], "elements": "O O Si O O O O O O O Si O O O Si Si O O Si Si O O Si Si O O Si O Si Si O Si Si Si Si Si O Si Si O Si O Si O O O O O Si O O O O O O Si O O O O O O O Si O O Si O O O O O Hf O O Hf O O O O O Hf Hf Hf O Hf O O O O Hf O O O Hf O O Hf Hf O O O O O O O Hf O O O Hf Hf Hf O O O O O O O O Hf O O O Hf Hf Hf O Hf O Hf O O Hf O O O O Hf Hf Hf O O O O O O O Ti O Ti O Pa O O Pa", "tags": "0101110100101101000010010111110001110000000001010000111101111101111110002112122122111122222122111122112112122111211221212211211212222112112212211111111111111", "positions_angstrom": [[8.918, 8.432, 8.342], [1.735, 0.593, 13.655], [9.775, 1.052, 7.108], [8.156, 10.236, 10.076], [9.992, 8.22, 10.65], [5.835, 0.487, 10.968], [4.837, 8.443, 7.94], [1.435, 8.77, 12.36], [6.283, 1.078, 8.555], [0.777, 1.049, 6.52], [6.466, 7.927, 11.928], [5.702, 6.305, 5.511], [0.615, 0.306, 11.118], [4.847, 6.593, 9.914], [7.134, 6.383, 6.383], [3.326, 0.934, 13.484], [3.78, 4.45, 5.256], [2.109, 9.531, 5.396], [1.842, 8.138, 6.237], [5.511, 2.351, 7.91], [7.231, 8.044, 13.324], [2.535, 3.349, 7.21], [4.111, 5.93, 5.907], [7.86, 3.884, 10.33], [6.579, 3.515, 7.687], [10.56, 10.38, 17.035], [0.429, 1.422, 9.974], [3.768, 4.944, 11.604], [0.609, 7.578, 11.644], [8.64, 8.693, 9.908], [4.159, 5.885, 7.531], [8.142, 3.76, 7.409], [2.794, 3.078, 8.779], [0.761, 10.238, 12.646], [2.213, 5.081, 11.04], [10.141, 3.704, 11.998], [8.94, 2.442, 6.808], [2.239, 0.499, 6.094], [9.228, 8.556, 6.751], [8.087, 7.658, 5.982], [5.133, 6.892, 8.374], [8.111, 5.044, 6.384], [3.501, 2.99, 5.945], [4.367, 2.756, 8.978], [4.866, 2.257, 6.435], [1.138, 4.368, 12.024], [2.849, 6.98, 5.588], [6.347, 4.506, 10.473], [3.508, 9.333, 8.269], [3.264, 0.193, 7.375], [6.653, 6.576, 7.926], [2.259, 8.384, 7.806], [7.372, 7.889, 10.583], [10.332, 6.735, 12.787], [8.859, 1.282, 15.673], [4.501, 10.112, 11.12], [0.204, 7.961, 6.294], [2.311, 4.401, 9.579], [7.621, 2.292, 10.515], [5.905, 6.352, 12.225], [5.081, 8.753, 11.801], [10.276, 2.632, 10.798], [8.663, 4.085, 8.92], [7.031, 0.891, 10.001], [3.639, 9.728, 9.806], [8.828, 4.553, 11.449], [5.188, 5.474, 11.03], [1.856, 1.867, 9.328], [0.25, 8.074, 15.416], [9.102, 10.183, 6.499], [2.8, 1.732, 5.163], [9.939, 0.973, 8.728], [10.422, 8.154, 22.331], [5.148, 5.447, 19.037], [5.283, 10.583, 19.116], [6.922, 2.906, 22.334], [1.761, 5.03, 19.106], [1.675, 4.199, 22.706], [3.422, 1.431, 20.944], [4.747, 5.649, 14.994], [10.42, 9.405, 20.748], [3.422, 2.905, 22.332], [3.279, 9.621, 18.647], [9.387, 1.532, 17.698], [3.456, 8.023, 15.983], [6.621, 6.287, 14.305], [8.672, 1.76, 22.758], [3.422, 6.682, 20.946], [6.923, 6.681, 20.946], [8.671, 9.449, 22.706], [8.672, 5.569, 21.233], [9.361, 3.811, 16.719], [10.423, 6.683, 20.942], [1.671, 1.758, 22.756], [10.388, 4.572, 18.493], [6.418, 10.358, 16.797], [3.517, 0.576, 11.917], [9.52, 9.824, 15.447], [3.422, 8.155, 22.333], [5.172, 1.759, 22.757], [1.787, 0.161, 19.172], [8.52, 5.735, 14.835], [10.422, 1.432, 20.945], [4.348, 10.441, 14.254], [0.281, 2.632, 18.422], [5.173, 7.009, 22.758], [4.723, 3.612, 15.026], [6.921, 9.404, 20.749], [10.421, 4.156, 20.751], [8.486, 8.861, 16.88], [6.849, 4.181, 18.652], [6.958, 9.258, 18.496], [6.924, 8.154, 22.333], [5.271, 8.102, 18.015], [1.904, 8.194, 18.2], [5.168, 4.2, 22.706], [8.669, 4.201, 22.708], [3.39, 5.724, 17.219], [6.922, 1.432, 20.946], [6.094, 7.648, 15.676], [8.674, 7.008, 22.758], [5.172, 0.318, 21.233], [0.081, 6.525, 17.65], [8.58, 5.11, 19.134], [3.422, 4.155, 20.748], [3.577, 4.2, 18.601], [5.378, 1.559, 17.478], [1.671, 0.319, 21.23], [3.844, 0.171, 16.998], [5.172, 5.569, 21.234], [5.171, 9.449, 22.706], [8.671, 0.32, 21.233], [6.922, 4.154, 20.75], [8.662, 10.617, 19.017], [1.901, 6.927, 16.556], [1.67, 9.449, 22.704], [6.151, 2.381, 15.696], [6.454, 5.143, 16.848], [3.422, 9.403, 20.749], [10.422, 2.905, 22.334], [4.906, 9.374, 15.779], [1.671, 5.569, 21.234], [1.671, 7.009, 22.758], [1.121, 5.616, 15.178], [5.17, 2.9, 18.978], [8.434, 7.947, 19.191], [6.574, 4.176, 13.963], [3.902, 3.098, 16.822], [9.88, 10.064, 13.455], [10.229, 6.499, 14.574], [1.69, 6.613, 10.889], [5.11, 6.494, 16.928], [3.658, 2.476, 13.827], [10.17, 8.593, 18.5], [9.681, 3.242, 13.477], [7.475, 2.391, 17.96], [8.209, 3.348, 15.101]]}, "run_times": ["melt and quench of 2 cells with the learned potential PET-MAD, 64 runs (157 atoms): 2,881 to 5,072 s each on 4 vCPUs (AMD EPYC, Intel Xeon).", "r²SCAN relaxation, 128 runs (157 atoms): 194 to 1,286 s each on 16 vCPUs (AMD EPYC, Intel Xeon).", "HSE06 single point, 4 runs (157 atoms): 409 to 692 s each on 16 vCPUs (AMD EPYC)."]}